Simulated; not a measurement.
{"title": "Al(CH₃)₂* → AlCH₃* + CH₃*, at the two atoms of one dimer (Si–Al(CH₃)₂ and Si–CH₃) on Si(001)-2×1", "sort": "decomposition of an adsorbed fragment", "process": "epitaxy on Si from the vapour, or its doping, pretreatment or contamination", "equation": "Al(CH₃)₂* → AlCH₃* + CH₃*", "surface": "Si(001)-2×1: rows of dimers, eight to a cell. It is clean but for the reacting site. The site is the two atoms of one dimer (Si and Si), of which the first bears Al(CH₃)₂ and the second CH₃. In the equation, * marks a group on the surface.", "series": [{"series": "decomposition of an adsorbed fragment, as the reaction changes (crystal: Si; face: (001)-2×1; cover of the other sites: none; site: the two atoms of one dimer; other atom's group: CH₃)", "what_changes": "the reaction", "here": "Al(CH₃)₂* → AlCH₃* + CH₃*, at the two atoms of one dimer (Si–Al(CH₃)₂ and Si–CH₃)"}, {"series": "decomposition of an adsorbed fragment, as the crystal changes (reaction: Al(CH₃)₂* → AlCH₃* + CH₃*; face: (001)-2×1; cover of the other sites: none; site: the two atoms of one dimer; other atom's group: CH₃)", "what_changes": "the crystal", "here": "Si, at the two atoms of one dimer (Si–Al(CH₃)₂ and Si–CH₃)"}, {"series": "decomposition of an adsorbed fragment, as the crystal changes (reaction: Al(CH₃)₂* → AlCH₃* + CH₃*; face: (001)-2×1; cover of the other sites: none; other atom's group: CH₃; strain: that of growth on Si; at the two atoms of one dimer (Si–Al(CH₃)₂ and Si–CH₃))", "what_changes": "the crystal", "here": "Si"}, {"series": "decomposition of an adsorbed fragment, as the site changes (reaction: Al(CH₃)₂* → AlCH₃* + CH₃*; crystal: Si; face: (001)-2×1; cover of the other sites: none; other atom's group: CH₃)", "what_changes": "the site", "here": "at the two atoms of one dimer (Si–Al(CH₃)₂ and Si–CH₃)"}, {"series": "decomposition of an adsorbed fragment, as the top layers change (reaction: Al(CH₃)₂* → AlCH₃* + CH₃*; crystal: Si; face: (001)-2×1; cover of the other sites: none; site: the two atoms of one dimer; other atom's group: CH₃)", "what_changes": "the top layers", "here": "the crystal's own, at the two atoms of one dimer (Si–Al(CH₃)₂ and Si–CH₃)"}], "method": {"slab": "The slab has 7 atomic layers, and was built at the bulk's r²SCAN+rVV10 lattice constants. Its lowest two layers are held, as is the underside's ending of H. The top's reconstruction and cover were chosen, and weren't tested against others. For this record DFT relaxed all but the 64 held atoms of the slab's 157 (AlSi₁₁₂C₃H₄₁), in a periodic cell of 15.37 by 15.37 Å at 90° (2.36 nm²) that is 25 Å high.", "dft": "Plane-wave PAW DFT in our DFT code, with a cutoff of 510 eV (around which the plane waves fade out), the single k-point (0.25, 0.25), Gaussian smearing of 0.02 eV and a dipole correction. Structures were converged on r²SCAN+rVV10's own forces, to 0.03 eV/Å unless a doubt says otherwise, by our optimiser, in which a learned potential only chooses the next point. Each energy is then a single point with a search for lower electronic states, magnetic ones included. The values in HSE06-D3(BJ), rev-vdW-DF2 and RPBE are such single points on r²SCAN+rVV10's structures, and not those methods' own minima or saddles. RPBE has no dispersion term, so can put a state that dispersion binds, as it does a large adsorbed molecule, far too high.", "search": "Paths were searched with the potential PET-MAD (PET-MAD-S 1.6, learned from r²SCAN without spin), with D3(BJ) added. From 13 choices of reacting atoms it relaxed 141 poses with the bonds half made, tried to climb from 20 of them to saddles, and drove the bonds from 26 other starts, and found 10 paths, repeats included. The choices were of these sorts: the group's CH₃ moves to a surface Si atom that is two bonds from its site, and its Al atom bonds to a surface Si atom that is bonded to its site; the group's CH₃ moves to a surface Si atom that is two bonds from its site, and its Al atom bonds to a surface Si atom that is two bonds from its site; the group's CH₃ moves to a surface Si atom that is two bonds from its site, and its Al atom bonds to a surface Si atom that is three or more bonds from its site; the group's CH₃ moves to a surface Si atom that is three or more bonds from its site, and its Al atom bonds to a surface Si atom that is bonded to its site; the group's CH₃ moves to a surface Si atom that is three or more bonds from its site, and its Al atom bonds to a surface Si atom that is two bonds from its site; the group's CH₃ moves to a surface Si atom that is three or more bonds from its site, and its Al atom bonds to a surface Si atom that is three or more bonds from its site. 4 of the lowest paths were then tried in DFT. The record gives one that runs downhill from the gas if there is one, and otherwise the lowest, preferring those without side reactions. Each saddle has a negative curvature in DFT, and was followed down on both sides. A lower path, or another reaction altogether, may exist.", "zero_point_terms": "They are harmonic, from the vibrations of 18 atoms at and around the reacting bonds, with all the others held. Each is for r²SCAN+rVV10's own states, and needn't suit a method whose value is between others.", "warnings": "The optimiser's points go through the program's interface for dynamics, which can warn of a trajectory's energy whenever the search jumps to an unrelated structure. A real change of electronic state at a given structure shows against its single point, and is then listed as a doubt."}, "known_errors": ["This sort of step missed our check against measurements. Against a barrier that we estimated from the measured lifetime of SiH₃ on Si(001) and an assumed prefactor, with zero-point terms added and the lowest of our mechanisms, r²SCAN+rVV10 was 0.34 eV too low (36% of its size). On the same structures the error was 0.34 eV (37%) in HSE06-D3(BJ), 0.53 eV (56%) in rev-vdW-DF2, 0.40 eV (43%) in RPBE.", "In 94 random steps of this kind, a second search with two to four times the tries found a path more than 0.1 eV lower, or one with no barrier, in 6, where barriers averaged 1.0 eV. Six slower ones hadn't ended, and neither search can find a mechanism that wasn't among its routes.", "On our structures, mostly of non-metals, VASP's single points repeated 133 of r²SCAN+rVV10's barriers to 0.008 eV on average (1% of their mean size), and 159 reaction energies to 0.012 eV (1%). A finer k-mesh moved such values by under 0.01 eV on average (under 1%), and by 0.17 eV at most.", "Energies are electronic ones, extrapolated to no smearing, with no zero-point, thermal or entropy terms and no spin–orbit coupling. They hold for this slab and coverage, and the slab's size wasn't varied for this case."], "doubts": ["Some of these results are doubtful; see the notes after them."], "reacting_bonds": {"site_and_mechanism": "the group's CH₃ moves to a surface Si atom that is three or more bonds from its site, and its Al atom bonds to a surface Si atom that is two bonds from its site", "bonds_to_form": ["C150–Si10", "Al149–Si15"], "bonds_to_break": ["Al149–C150"]}, "outcome": "One saddle was found on the path.", "values": [{"quantity": "barrier", "definition": "The energy of the saddle less that of the surface before the step. The path itself starts 0.09 eV above the latter, and no barrier between those two was calculated.", "eV": {"r²SCAN+rVV10": 0.3, "HSE06-D3(BJ)": 0.26, "rev-vdW-DF2": 0.3, "RPBE": 0.41}, "agreement": "The slab's 3 methods with dispersion span 0.04 eV, or 13% of r²SCAN+rVV10's value.", "zero_point_term_to_add_eV": {"r²SCAN+rVV10": -0.01}}, {"quantity": "reverse barrier", "definition": "The energy of the saddle less that of the path's end.", "eV": {"r²SCAN+rVV10": 1.29, "HSE06-D3(BJ)": 1.18, "rev-vdW-DF2": 0.95, "RPBE": 1.01}, "agreement": "The slab's 3 methods with dispersion span 0.34 eV, or 26% of r²SCAN+rVV10's value.", "zero_point_term_to_add_eV": {"r²SCAN+rVV10": -0.07}}, {"quantity": "reaction energy", "definition": "The energy of the path's end less that of the surface before the step. It's negative where the step releases energy. The product is the minimum in which this path ends, relaxed again from a start with unpaired spins, and may not be the lowest.", "eV": {"r²SCAN+rVV10": -1.0, "HSE06-D3(BJ)": -0.92, "rev-vdW-DF2": -0.64, "RPBE": -0.6}, "agreement": "The slab's 3 methods with dispersion agree on the sign, and span 0.36 eV, or 36% of r²SCAN+rVV10's value. RPBE, without dispersion, has the same sign as r²SCAN+rVV10.", "zero_point_term_to_add_eV": {"r²SCAN+rVV10": 0.06}}, {"quantity": "reaction energy to the lowest product found", "definition": "The same equation's energy, to the lowest product of a separate search over sites and conformers, which a learned potential proposed and DFT relaxed. No path to that product was calculated. This case's series take this value. Its route or site, before it relaxed: the group's CH₃ moves to a surface Si atom that is three or more bonds from its site, and its Al atom bonds to a surface Si atom that is two bonds from its site. In it Si7 is bonded to Si19, Si23, Si8 and Al149; Si8 is bonded to C150, Si24, Si20 and Si7; Al149 is bonded to C154, Si7, Si11 and Si23; C150 is bonded to H152, H153, H151 and Si8.", "eV": {"r²SCAN+rVV10": -1.24, "HSE06-D3(BJ)": -1.25, "rev-vdW-DF2": -1.11, "RPBE": -1.04}, "agreement": "The slab's 3 methods with dispersion agree on the sign, and span 0.14 eV, or 11% of r²SCAN+rVV10's value. RPBE, without dispersion, has the same sign as r²SCAN+rVV10."}], "rate_constants": {"about": "log₁₀ of rates in s⁻¹ over one saddle at one site, by harmonic transition-state theory. Each takes its method's energies, and r²SCAN+rVV10's quantum vibrations of the atoms that the zero-point terms cover, with those under 50 cm⁻¹ raised to that. The spread is that of the methods with dispersion. It isn't the whole error, since tunnelling, other paths, anharmonic motion and the other atoms' entropy are left out. None is given where a barrier is too low for the theory, or from a molecule that the method binds by under 3kT. They haven't been checked against measurements, and aren't rates of growth or etching.", "tables": [{"of": "From the surface before the step over the saddle.", "rates": [{"celsius": 400, "log10_per_second": {"r²SCAN+rVV10": 10.4, "HSE06-D3(BJ)": 10.7, "rev-vdW-DF2": 10.4, "RPBE": 9.6}, "spread_in_decades": 0.3}, {"celsius": 600, "log10_per_second": {"r²SCAN+rVV10": 10.9, "HSE06-D3(BJ)": 11.1, "rev-vdW-DF2": 10.9, "RPBE": 10.3}, "spread_in_decades": 0.2}, {"celsius": 800, "log10_per_second": {"r²SCAN+rVV10": 11.2, "HSE06-D3(BJ)": 11.4, "rev-vdW-DF2": 11.2, "RPBE": 10.7}, "spread_in_decades": 0.2}, {"celsius": 1000, "log10_per_second": {"r²SCAN+rVV10": 11.5, "HSE06-D3(BJ)": 11.6, "rev-vdW-DF2": 11.4, "RPBE": 11.0}, "spread_in_decades": 0.2}]}, {"of": "Backwards from the path's end over the saddle.", "rates": [{"celsius": 400, "log10_per_second": {"r²SCAN+rVV10": 3.9, "HSE06-D3(BJ)": 4.8, "rev-vdW-DF2": 6.5, "RPBE": 6.0}, "spread_in_decades": 2.6}, {"celsius": 600, "log10_per_second": {"r²SCAN+rVV10": 6.1, "HSE06-D3(BJ)": 6.8, "rev-vdW-DF2": 8.1, "RPBE": 7.7}, "spread_in_decades": 2.0}, {"celsius": 800, "log10_per_second": {"r²SCAN+rVV10": 7.5, "HSE06-D3(BJ)": 8.0, "rev-vdW-DF2": 9.1, "RPBE": 8.8}, "spread_in_decades": 1.6}, {"celsius": 1000, "log10_per_second": {"r²SCAN+rVV10": 8.4, "HSE06-D3(BJ)": 8.9, "rev-vdW-DF2": 9.8, "RPBE": 9.5}, "spread_in_decades": 1.4}]}]}, "notes": ["HSE06-D3(BJ)'s values are less sure, since the program warned of the surface before the step, the saddle and the path's end (dispersion reference change)."], "states": {"about": "All of these are r²SCAN+rVV10's, unless a key names another method. An atom's number is its place in the cell, and a bonded neighbour is any atom within about 1.3 times the sum of the covalent radii, which at a saddle can be a mere contact. Energies count from the surface before the step, with any arriving gas far away. An imaginary wavenumber is from DFT's curvature along a direction that the optimiser's model gave, so its size is a lower limit. Bader's charges are left out where their basins were doubtful, and on a slab with covalent bonds between like atoms, where their signs can mislead. Löwdin's are on another scale, and are too positive by the electrons that their orbitals miss, as their mean shows. Atoms' moments are Hirshfeld's. A slab's gap and edges are those of the whole thin slab at its k-points, surface states and underside included, so they aren't the material's own. Those points omit Γ, so they can overstate even the slab's gap, and serve only to compare states. The dipole is the whole cell's, and is positive where its positive end is on top.", "in_order": [{"state": "the surface before the step", "is": "a minimum", "energy_eV": 0.0, "lengths_Å": {"C150–Si10": 4.23, "Al149–Si15": 5.85, "Al149–C150": 1.96}, "bonded_neighbours_Å": {"Si10": "Si26 2.33, Si22 2.33, Si9 2.35", "Si15": "Si16 2.31, Si31 2.38, Si27 2.39", "Al149": "C150 1.96, C154 1.96, Si11 2.56, Si7 2.74", "C150": "H151 1.09, H152 1.09, H153 1.10, Al149 1.96"}, "loewdin_charges_e": {"Si10": 0.25, "Si15": -0.13, "Al149": 0.77, "C150": -0.83, "mean of all atoms": 0.04}, "gap_eV": {"r²SCAN+rVV10": 0.64, "HSE06-D3(BJ)": 1.02}, "band_edges_from_the_vacuum_eV": {"r²SCAN+rVV10": {"highest_filled": -5.23, "lowest_empty": -4.59}, "HSE06-D3(BJ)": {"highest_filled": -5.41, "lowest_empty": -4.4}}, "dipole_e_Å": -0.18}, {"state": "the path's start", "is": "a minimum", "energy_eV": 0.09, "lengths_Å": {"C150–Si10": 3.49, "Al149–Si15": 3.92, "Al149–C150": 1.96}, "other_bonds_since_the_reactants": "Si7–Al149 parted"}, {"state": "the saddle", "is": "a saddle", "energy_eV": 0.3, "lengths_Å": {"C150–Si10": 2.33, "Al149–Si15": 4.11, "Al149–C150": 2.09}, "angles_deg": {"Al149–C150–Si10": 153, "C150–Al149–Si15": 108}, "imaginary_wavenumber_per_cm": 199, "bonded_neighbours_Å": {"Si10": "C150 2.33, Si26 2.35, Si22 2.35, Si9 2.47", "Si15": "Si16 2.33, Si31 2.38, Si27 2.39", "Al149": "C154 1.94, C150 2.09, Si11 2.44", "C150": "H153 1.09, H151 1.09, H152 1.09, Al149 2.09, Si10 2.33"}, "loewdin_charges_e": {"Si10": 0.31, "Si15": -0.18, "Al149": 0.93, "C150": -0.8, "mean of all atoms": 0.04}, "gap_eV": {"r²SCAN+rVV10": 0.75, "HSE06-D3(BJ)": 1.13}, "dipole_e_Å": 0.32, "other_bonds_since_the_reactants": "Si7–Al149 parted"}, {"state": "the path's end", "is": "a minimum", "energy_eV": -1.0, "lengths_Å": {"C150–Si10": 1.88, "Al149–Si15": 2.47, "Al149–C150": 4.26}, "bonded_neighbours_Å": {"Si10": "C150 1.88, Si22 2.36, Si26 2.37, Si9 2.40", "Si15": "Si31 2.38, Si16 2.38, Si27 2.39, Al149 2.47", "Al149": "C154 1.95, Si15 2.47, Si11 2.48, Si27 2.94", "C150": "H152 1.09, H153 1.09, H151 1.09, Si10 1.88"}, "loewdin_charges_e": {"Si10": 0.38, "Si15": -0.1, "Al149": 0.65, "C150": -0.72, "mean of all atoms": 0.04}, "moments_muB": {"cell": 0.0, "Si16": -0.58, "Si9": 0.56}, "gap_eV": {"r²SCAN+rVV10": 0.62, "HSE06-D3(BJ)": 0.95}, "dipole_e_Å": 0.25, "other_bonds_since_the_reactants": "Si27–Al149 formed, and Si7–Al149 parted"}]}, "structures": {"about": "Positions in Å of the reacting groups and the atoms that hold them, with the vacuum along +z. The slab is periodic in its plane, so two bonded atoms may be printed a cell apart. The minima and saddles are r²SCAN+rVV10's.", "the path's start": "Si9 0.63 7.69 15.28; Si10 2.86 7.69 14.55; Si11 8.33 7.69 15.02; Si15 8.28 11.47 15.22; Si16 10.50 11.55 14.54; Si22 3.73 5.66 13.79; Si26 3.73 9.72 13.78; Si27 7.82 9.63 13.76; Si31 7.78 13.34 13.82; Al149 7.20 8.22 17.14; C150 5.25 8.08 17.06; H151 4.95 7.23 16.44; H152 4.84 8.99 16.61; H153 4.79 7.97 18.04; C154 8.17 8.73 18.75", "the saddle": "Si9 0.72 7.69 15.38; Si10 3.11 7.70 14.76; Si11 8.30 7.69 14.99; Si15 8.27 11.48 15.22; Si16 10.50 11.55 14.54; Si22 3.71 5.68 13.72; Si26 3.71 9.70 13.70; Si27 7.80 9.65 13.75; Si31 7.77 13.34 13.81; Al149 6.83 8.02 16.90; C150 4.83 7.79 16.33; H151 5.19 7.60 15.32; H152 4.47 8.78 16.60; H153 4.48 6.94 16.92; C154 7.05 8.50 18.77", "the path's end": "Si9 0.82 7.69 14.92; Si10 3.22 7.67 15.00; Si11 8.37 7.80 15.03; Si15 8.45 11.41 15.03; Si16 10.83 11.51 14.89; Si22 3.72 5.71 13.78; Si26 3.75 9.64 13.81; Si27 7.86 9.61 13.58; Si31 7.77 13.36 13.85; Al149 7.56 9.63 16.50; C150 3.84 7.58 16.78; H151 4.92 7.47 16.79; H152 3.57 8.47 17.34; H153 3.41 6.70 17.27; C154 6.25 9.84 17.92"}, "notes_on_the_results": {"doubts": ["A further relaxation, which began with an unpaired electron on each lone dangling bond, lowered the path's end by 0.23 eV in r²SCAN+rVV10, and the values use that form. The way to it wasn't calculated, and any other state with two such bonds may be too high by about as much.", "As relaxed, the surface differs from the surface as it was built and described: it has gained 1 Si–Al bond.", "The search met a form of the surface 0.18 eV below the one that it began from, and energies count from the lower. A state that doesn't share that form may be too high by about as much.", "The program warned of the lowest product in HSE06-D3(BJ) (dispersion reference change)."]}, "run_times": ["relaxations with the learned potential PET-MAD and D3(BJ) (157 atoms): 107 s on 8 vCPUs (AMD EPYC).", "r²SCAN+rVV10 relaxation in our DFT code, with the learned potential PET-MAD choosing the steps, 19 runs (157 to 159 atoms): 59 to 1,180 s each on 16 vCPUs (AMD EPYC, Intel Xeon).", "r²SCAN+rVV10 single point in our DFT code, with a search for lower electronic states, 23 runs (157 atoms): 144 to 1,219 s each on 16 vCPUs (AMD EPYC, AMD EPYC 9755, Intel Xeon, Intel Xeon 6975P-C).", "search for the step's paths with the learned potential PET-MAD and D3(BJ) (157 atoms): 8,704 s on 16 vCPUs (AMD EPYC).", "r²SCAN+rVV10 search for saddles and their ends in our DFT code, with the learned potential PET-MAD choosing the steps, 2 runs (157 atoms): 4,791 to 5,671 s each on 16 vCPUs (Intel Xeon).", "rev-vdW-DF2 single point in our DFT code, with a search for lower electronic states, 2 runs (157 atoms): 68 to 214 s each on 16 vCPUs (AMD EPYC, Intel Xeon).", "RPBE single point in our DFT code, with a search for lower electronic states, 2 runs (157 atoms): 76 to 90 s each on 16 vCPUs (AMD EPYC).", "HSE06-D3(BJ) single point in our DFT code, with a search for lower electronic states (157 atoms): 25 s on one H100.", "rev-vdW-DF2 single points on 2 structures in our DFT code, with a search for lower electronic states, 2 runs (157 atoms): 199 to 597 s each on 16 vCPUs (AMD EPYC, Intel Xeon).", "RPBE single points on 2 structures in our DFT code, with a search for lower electronic states, 2 runs (157 atoms): 160 s each on 16 vCPUs (AMD EPYC).", "HSE06-D3(BJ) single points on 2 structures in our DFT code, with a search for lower electronic states, 2 runs (157 atoms): 55 to 57 s each on one H100.", "r²SCAN+rVV10 force constants by finite differences in our DFT code, 6 runs (157 atoms): 1,169 to 7,933 s each on 16 vCPUs (AMD EPYC, Intel Xeon, Intel Xeon 6975P-C).", "search for the lowest product with the learned potential PET-MAD and D3(BJ) (157 atoms): 492 s on 16 vCPUs (Intel Xeon).", "HSE06-D3(BJ) single point in our DFT code, with a search for lower electronic states (157 atoms): 855 s on 16 vCPUs (Intel Xeon)."]}